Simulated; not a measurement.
{"formula": "BaTiSi3O9", "space_group": "P-6c2", "property": "Bader charges", "method": {"name": "r²SCAN, with Bader's analysis of the density", "program": "our DFT code", "known_error": "In our tests on over 100 crystals, our DFT code's and VASP's mean charges of an element differed by 0.01 e in the median, and by about 0.3 e at most, in perchlorates, where our DFT code's match a calculation with all the electrons."}, "notes": ["Sites are numbered by element in the order of the structure's list, and are given only where an element's atoms differ by 0.05 e or more.", "A Bader charge is not an oxidation state: in a salt it's usually smaller, and in an alloy it also counts how the atoms share the space.", "Our own script averages the atoms' charges, and gives any maximum of the density on a bond between two like atoms of a non-metal or metalloid to those atoms.", "The remaining notes are on the crystal's structure and ground state.", "In a wide-gap oxide of Ti, V, Nb, Ta, Mo or W, the gap in r²SCAN is typically 0 to 15% below the measured edge of absorption, by our tests."], "values": {"mean_charges_e": {"Ba": 1.71, "Ti": 2.46, "Si": 3.33, "O": -1.57}, "charges_of_unlike_sites_e": {"O1": -1.69, "O2": -1.51}, "mean_basin_volumes_Å3": {"Ba": 26.1, "Ti": 6.7, "Si": 2.8, "O": 15.9}}, "structure": {"cell": {"a": 6.653, "c": 9.797}, "sites": [["Ba", "2a", 0, 0, 0], ["Ti", "2c", "1/3", "2/3", 0], ["Si", "6k", 0.448, 0.0443, 0.25], ["O", "6k", 0.4124, 0.2723, 0.25], ["O", "12l", 0.0969, 0.421, 0.1131]], "relaxed_in": "r²SCAN", "starting_structure": "a measured one from the Crystallography Open Database"}, "ground_state": {"method": "r²SCAN", "program": "our DFT code", "energy_above_hull_meV_per_atom": 0, "magnetic_order": "none"}, "run_times": {"this_property": ["Our DFT code, r²SCAN single point with Bader charges (28 atoms, 144 k-points): 63 s on 4 vCPUs (AMD EPYC)."]}}